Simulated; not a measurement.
{"formula": "WTcIr2", "space_group": "Cmcm", "property": "optical response and colour of a metal", "method": {"name": "r²SCAN", "program": "dft", "known_error": "In our tests on 21 metals, its reflectance near 633 nm missed the measured one by 4 percentage points in the median, but by 19 to 28 in copper, TiN and AuAl₂, and in an earlier test by 38 in VN."}, "notes": ["The spectrum is that of independent particles, without local fields or spin–orbit coupling. The free electrons' damping isn't calculated, but taken as 0.1 eV. The transitions between bands are smeared by 0.1 eV, and their lifetimes, which would smooth peaks and dips, are left out.", "A reflectance is a flat surface's at normal incidence, and the colour is that of its mirror reflection in daylight. They and ε are means over polarisations. The film is free-standing and has that mean ε, and the sunlight is AM1.5G. The sphere is far smaller than the wavelength, and a value for a range is a mean over photon energy.", "The lowest plasmon is taken as the first energy at which ε₁ rises through zero with an ε₂ under 2, or under 5 if that zero is sharp."], "caution": "The crystal's structure or ground state is in some doubt; see the notes after the results.", "values": {"unscreened_plasma_energy_of_free_electrons_eV": 5.28, "least_unscreened_plasma_energy_over_polarisations_eV": 4.52, "polarisation_of_plasmon_and_onset": "along c", "lowest_plasmon_eV": null, "interband_onset_eV": null, "reflectance_percent": {"450 nm": 61, "550 nm": 57, "633 nm": 55, "650 nm": 55}, "permittivity_at_633_nm": {"ε1": 18, "ε2": 30}, "interband_ε2": {"0.5 eV": 60, "0.75 eV": 42, "1 eV": 41, "1.25 eV": 29, "1.5 eV": 23, "2 eV": 30, "3 eV": 37, "5 eV": 15}, "colour_CIELAB": {"L*": 80, "a*": 0, "b*": -3, "C*": 3}, "sunlight_absorbed_by_an_opaque_piece_percent": 40, "daylight_through_a_10_nm_film_percent": 12, "width_of_hyperbolic_range_eV": 0.0, "absorption_of_a_small_sphere_in_water_um2_per_um3": {"400 to 700 nm": 5.9, "700 to 1350 nm": 4.2}, "mean_interband_ε2_from_800_to_2500_nm": 37}, "structure": {"cell": {"a": 5.476, "b": 9.612, "c": 4.392}, "sites": [["W", "4c", 0, 0.1674, 0.25], ["Tc", "4c", 0, 0.6661, 0.25], ["Ir", "8g", 0.2483, 0.4146, 0.25]], "relaxed_in": "r²SCAN", "starting_structure": "a guess, made by putting other elements into another crystal's structure, and relaxing or resizing it with learned potentials"}, "ground_state": {"method": "r²SCAN", "program": "dft", "energy_above_hull_meV_per_atom": 0, "magnetic_order": "none"}, "notes_on_the_results": {"notes": ["The free electrons' plasma energy is 5.28 eV (4.5 along a, 4.9 along b and 6.2 along c). The plasmon is given for light polarised along c, where the crystal conducts best. That polarisation's ε₁ first rises through zero at 1.32 eV, but with an ε₂ of 27 that is too damped to count as a plasmon. That polarisation has no plasmon up to 24 eV.", "Up to 8 eV, the mean ε₂ of the transitions between bands has a local peak of 39 at 2.8 eV. For light polarised along c, the ε₂ of the transitions between bands is already over 1 at 0.3 eV, the lowest energy that is looked at, so no onset is given.", "At 633 nm, depending on the polarisation, it reflects 57% along a, 51% along b and 58% along c, a contrast of 6 points by the unrounded values.", "Between 0.5 and 5 eV, a small sphere of it in water absorbs with its most prominent peak at 1.47 eV, where its cross-section for each volume is 5.2 μm² per μm³ and ε is 6.4 + 25i for the polarisation that absorbs most. By 5 eV that cross-section has risen further, to 29. The sphere's plasmon needs ε₁ near −3.5 and a small ε₂.", "From 2.89 eV to 3.49 eV, ε₁ is negative for one polarisation and positive for another, and that is the widest of several such stretches. But to count as hyperbolic it has to be larger in size than ε₂ in both, and no such range is 0.05 eV wide. Within that stretch it comes nearest at 3.31 eV, where ε is 0.41 + 35i along a, 6.9 + 41i along b and −5.3 + 32i along c.", "The remaining notes are on the crystal's structure and ground state.", "Learned potentials relaxed some other structures of this formula and put them higher, and DFT didn't calculate them, so one may still be lower."]}, "run_times": {"this_property": ["r²SCAN single point with independent-particle optics (8 atoms, 504 k-points, 252-point k-mesh for the optics, 140 bands, k·p interpolation between the k-points): 2.9 min on 4 vCPUs (Intel Xeon)."]}}